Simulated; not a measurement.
{"formula": "K2Au2PaTe4", "space_group": "C2/m", "property": "effective masses", "method": {"name": "r²SCAN+rVV10 without spin–orbit coupling or phonons, as the bare bands' conductivity masses, averaged over each edge's carriers at 300 K", "program": "The DFT code and BoltzTraP2 26.3.1"}, "notes": ["A carrier's mass is the harmonic mean over directions.", "The distance to the next band is the least at one k-point, among the states within 0.1 eV of the edge.", "The masses are averaged over magnetic domains.", "The moments are held in their order, which a real crystal may have lost at 300 K. Another order, even of nearly the same energy, can halve or double a heavy mass.", "Values are capped at 50 mₑ. A heavier mass is only rough, and the interpolation's noise can make it far too light.", "In reality an actinide's 5f bands are much changed by spin–orbit coupling and by correlation, which are left out, so the figures for any edge that is made of them are only a rough guide.", "The remaining notes are on the crystal's structure and ground state.", "Few compounds of Pa have been made, so a missing competing phase is likelier than usual.", "A partly filled 5f shell has several states in r²SCAN, and a calculation can end in one that is up to 0.1 eV per atom above the lowest, with another gap and another ranking of the magnetic orders.", "With moments on an open 5f shell, the gap in r²SCAN+rVV10 was typically one to two thirds of HSE06's in our tests, both without spin–orbit coupling, which may narrow them.", "With spin–orbit coupling a gap in r²SCAN+rVV10 is usually too narrow, so it needn't be nearer the real one than the gap without.", "r²SCAN+rVV10 can choose the wrong magnetic order, or give one to a crystal that really has none."], "caution": "Some of these results are doubtful; see the notes after them.", "structure": {"cell": {"a": 16.898, "b": 4.553, "c": 8.161, "beta": 111.52}, "sites": [["K", "4i", 0.1383, 0, 0.5757], ["Au", "4i", 0.3659, 0, 0.7674], ["Pa", "2a", 0, 0, 0], ["Te", "4i", 0.2029, 0, 0.1694], ["Te", "4i", 0.4749, 0, 0.2414]], "relaxed_in": "r²SCAN+rVV10", "starting_structure": "a calculated one from the Alexandria database"}, "values": {"electron_mass_mₑ": 8.4, "electron_masses_by_direction_mₑ": {"along b": 3.4, "at 3° from c": 24, "at 3° from the normal to the bc plane": 46}, "electron_density_of_states_mass_mₑ": 9.9, "effective_density_of_conduction_states_at_300_K_per_cm3": 7.8e+20, "distance_to_the_next_conduction_band_of_its_spin_eV": 0.07, "hole_mass_mₑ": "over 50", "hole_masses_by_direction_mₑ": {"along b": 40, "at 16° from [101]": 41, "at 23° from c": "over 50"}, "hole_density_of_states_mass_mₑ": 16, "effective_density_of_valence_states_at_300_K_per_cm3": 1.5e+21, "distance_to_the_next_valence_band_of_its_spin_eV": 0.37}, "ground_state": {"method": "r²SCAN+rVV10", "program": "dft", "energy_above_hull_meV_per_atom": 16, "magnetic_order": "antiferromagnetic"}, "notes_on_the_results": {"notes": ["Holes: 39.9 mₑ along b, 41.0 at 16° from [101] and 230 at 23° from c, with a harmonic mean of 56. Their density-of-states mass, with all bands and valleys, is 15.5 mₑ. At the edge's own wavevector, the next band of its spin lies 0.66 eV lower. Among the states within 0.1 eV of the edge, that vertical distance falls to about 0.37 eV.", "The gap of these bands, 0.73 eV, is well under HSE06's, 1.36, so their edges may be other states than the real ones, or have other shapes.", "The magnetic cell is twice as large as the crystal's primitive cell. That folds the bands, so the next band can be the same one, brought from another wavevector.", "The remaining notes are on the crystal's structure and ground state.", "The ground state's moments on protactinium are the spins alone, without the orbital moments that spin–orbit coupling brings. The real moments on protactinium, and their order, may be quite different, or they may vanish.", "The ground state's band edges weren't searched for again with spin–orbit coupling, so its gap with that may be too wide."], "on_the_method": {"known_error": "We have no test on magnets or on bands as narrow as its electrons' and holes', whose masses depend strongly on the functional, and whose real carriers often hop as small polarons."}}, "run_times": {"this_property": ["r²SCAN+rVV10 single point with band energies, 5 runs (18 atoms, 64 k-points, spin-polarised): from 68 s (bands at 2 k-points) to 4.8 min (bands at 320 k-points) on 16 vCPUs, summing to 15 min.", "BoltzTraP2, band interpolation and Boltzmann transport (18 atoms, 12 bands, 331 irreducible k-points): 7 s on 4 vCPUs (AMD EPYC).", "Together these used 3.9 vCPU-hours."]}}